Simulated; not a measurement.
{"material": "amorphous La₇₀Al₂₃Hf₇ oxynitride with 17% N", "family": "amorphous high-κ oxides", "design": {"base": "La", "second": "Al", "second_percent": 23, "third": "Hf", "third_percent": 7, "fourth": null, "fourth_percent": 0, "nitrogen": 17}, "nominal_atomic_percent": {"Al": 9.52, "Hf": 2.9, "La": 28.99, "N": 9.96, "O": 48.63}, "method": "One cell of this glass, which learned potentials quenched from the melt and DFT then relaxed. One cell's values scatter about the glass's. Springs kept the hot anions from pairing. So fast a quench leaves more disorder than a real glass has, and the composition may really crystallise or unmix. VASP then calculated the cells in r²SCAN+rVV10 at one k-point, without spin. A cell counts as relaxed if no force is over 0.15 eV/Å. A learned potential proposes how the ions follow a strain or a field, and directions in which it slides are pinned. That can leave one cell's modulus a fifth too high. The moduli are Voigt's averages, an upper bound. Neighbours are counted within 1.32 times the cation's usual distance to its three nearest anions, and their means are over the cations. The mean bond length averages each kind of bond's median. The formation energy is from the elements' crystals and molecules, whose runs had their own cutoff and k-meshes, with no correction. The electrons' responses are plain r²SCAN's. The spectrum is of independent electrons on a finer mesh, with the empty bands raised by HSE06's shift. Tauc's line is fitted where α is 30,000 to 200,000 per cm, and no gap is given where it ends well below the cells' lowest transitions. The index is at 633 nm, from ε∞ in a finite field, with that spectrum's dispersion.", "check_against_measurements": {"summary": "Against measurements on dense films and bulk glasses of oxides and oxynitrides, this method's mean error, and its root-mean-square error in a change, were: density 1% low and 5% (45 cases); Young's modulus 18% low and 21% (29 cases); index 1% high and 3% (34 cases); dielectric constant κ 3% low and 37% (76 cases); Tauc gap 13% low and 23% (31 cases, and 1 with no value). Over amorphous materials of all sorts, they were 1% high and 2% for 50 bond lengths, and 1% high and 13% for 53 coordination numbers. No formation energy or thermal conductivity was compared.", "properties": {"density": {"bar": "met", "least_change_taken_as_resolved": "12%"}, "Young's modulus": {"bar": "missed, with an error in a change of 21% (23% among films), against a bar of 11% and 64% for predicting no change", "least_change_taken_as_resolved": "26%"}, "refractive index": {"bar": "missed, with an error in a change of 4.1% among films, against a bar of 3.5% and 19% for predicting no change", "least_change_taken_as_resolved": "7%"}, "dielectric constant κ": {"bar": "missed, with an error in a change of 37% (45% among films), against a bar of 15% and 90% for predicting no change", "least_change_taken_as_resolved": "57%"}, "Tauc gap": {"bar": "missed, with an error in a change of 23%, against a bar of 9% and 39% for predicting no change", "least_change_taken_as_resolved": "26%"}, "mean bond length": {"bar": "missed, with an error in a change of 2.7% among films, against a bar of 2% and 22% for predicting no change", "least_change_taken_as_resolved": "4%"}, "mean coordination number": {"bar": "missed, with an error in a change of 13% (15% among films), against a bar of 10% and 69% for predicting no change", "least_change_taken_as_resolved": "17%"}}}, "known_limit": "In the comparison with measurements, five of nine films with much La or Zr had a calculated κ of 1.6 to 1.8 times the measured one, though two of LaLuO₃ had a third too little. So a rise in κ that comes from adding either may not be real.", "atoms_in_the_cell": {"Al": 9, "Hf": 3, "La": 29, "N": 10, "O": 48}, "density_g_per_cm3": 6.04, "youngs_modulus_gpa": 82.848, "mean_coordination": 5.878, "mean_bond_length_angstrom": 2.353, "formation_energy_ev_per_atom": -3.215, "static_dielectric_constant": 23.307, "refractive_index": 2.131, "tauc_gap_ev": 3.713, "bulk_modulus_gpa": 78.971, "shear_modulus_gpa": 31.26, "electronic_dielectric_constant": 4.351, "hse06_gap_between_levels_at_gamma_ev": 3.725, "failures": [], "structure_from_the_learned_potential": {"cubic_cell_side_angstrom": 11.747, "positions_angstrom": {"Al": [[9.492, 5.151, 6.942], [1.308, 8.9, 2.785], [5.209, 2.441, 5.552], [9.69, 6.909, 4.531], [8.214, 9.517, 2.932], [2.617, 3.285, 5.018], [6.644, 9.262, 8.459], [4.822, 5.335, 4.542], [8.748, 11.219, 7.889]], "Hf": [[2.671, 2.332, 8.424], [4.795, 7.927, 11.255], [8.235, 3.463, 0.463]], "La": [[4.067, 5.311, 7.544], [4.335, 11.113, 8.86], [10.337, 1.727, 10.46], [8.208, 1.045, 2.813], [10.857, 7.852, 8.662], [10.46, 10.038, 5.317], [4.523, 2.853, 2.515], [5.022, 4.037, 10.804], [11.274, 11.149, 1.489], [6.174, 0.887, 11.423], [10.811, 2.315, 6.222], [1.61, 8.981, 11.112], [1.377, 4.938, 10.914], [6.963, 8.015, 5.74], [1.827, 0.405, 4.343], [4.661, 10.329, 2.2], [2.17, 1.381, 0.109], [7.73, 6.292, 9.753], [8.3, 9.868, 11.145], [7.101, 6.596, 1.712], [10.473, 6.888, 0.78], [3.264, 8.644, 5.85], [0.365, 11.405, 8.426], [7.974, 4.072, 4.448], [11.56, 3.144, 2.337], [7.39, 2.387, 8.168], [1.015, 5.853, 5.365], [2.822, 6.21, 2.037], [5.944, 11.298, 5.557]], "N": [[3.156, 4.793, 4.0], [7.212, 10.949, 9.045], [8.553, 5.467, 0.28], [1.03, 1.077, 2.148], [2.723, 3.563, 6.83], [3.777, 1.922, 4.548], [5.266, 9.485, 7.15], [9.593, 2.198, 1.234], [9.542, 1.147, 8.169], [7.723, 2.584, 10.494]], "O": [[6.567, 1.977, 4.398], [2.684, 9.173, 1.717], [0.393, 3.002, 11.698], [0.066, 0.106, 6.022], [5.527, 1.441, 6.978], [9.635, 2.44, 4.151], [0.997, 11.329, 11.112], [8.79, 8.387, 4.202], [3.339, 4.044, 0.767], [10.155, 10.039, 7.882], [3.065, 6.921, 11.313], [4.196, 1.584, 9.889], [9.948, 11.389, 11.26], [8.464, 8.549, 1.482], [11.038, 7.569, 5.444], [5.355, 8.227, 1.347], [7.731, 8.026, 7.812], [3.14, 4.155, 9.486], [0.099, 8.741, 1.448], [9.407, 7.988, 10.473], [4.332, 0.847, 1.197], [2.334, 6.818, 6.902], [6.645, 9.886, 3.688], [1.907, 7.618, 3.852], [11.033, 4.695, 6.297], [3.955, 9.742, 10.754], [4.889, 6.898, 5.379], [1.086, 9.283, 8.82], [0.583, 10.186, 3.718], [0.741, 5.513, 1.467], [8.588, 6.127, 5.726], [3.837, 10.446, 4.453], [9.626, 5.783, 8.518], [0.827, 2.084, 9.036], [0.943, 2.838, 4.6], [6.023, 4.725, 8.834], [2.636, 0.354, 7.796], [6.62, 2.712, 1.386], [5.817, 6.117, 11.469], [5.54, 4.194, 5.744], [0.216, 6.942, 10.603], [9.413, 10.813, 3.115], [8.181, 10.849, 6.178], [7.019, 11.189, 1.142], [8.608, 3.644, 6.67], [9.572, 5.815, 3.181], [5.994, 5.161, 3.234], [6.323, 8.38, 10.004]]}}, "structure_relaxed_by_dft": {"cubic_cell_side_angstrom": 11.625, "positions_angstrom": {"Al": [[9.336, 5.168, 6.797], [1.178, 8.788, 2.73], [4.851, 2.573, 5.738], [9.462, 6.908, 4.388], [7.915, 9.541, 2.585], [2.589, 3.277, 4.839], [6.474, 9.172, 8.39], [4.72, 5.462, 4.639], [8.629, 11.109, 7.802]], "Hf": [[2.702, 2.244, 8.216], [4.986, 7.784, 11.29], [8.142, 3.294, 0.544]], "La": [[3.968, 5.384, 7.592], [3.717, 10.756, 8.898], [10.321, 1.855, 10.282], [8.002, 1.013, 3.005], [11.075, 7.645, 8.351], [10.14, 9.936, 5.205], [4.624, 2.762, 2.559], [5.027, 3.892, 10.694], [11.016, 11.151, 1.533], [6.041, 0.298, 11.09], [10.591, 2.303, 6.219], [1.741, 8.869, 11.074], [1.438, 4.879, 10.761], [6.647, 7.917, 5.513], [1.749, 0.353, 4.408], [4.558, 10.119, 2.242], [2.3, 1.384, 0.151], [7.756, 6.22, 9.589], [8.628, 9.725, 10.819], [7.258, 6.372, 1.778], [10.457, 6.776, 0.691], [2.882, 8.649, 6.146], [0.302, 11.296, 8.339], [7.69, 4.048, 4.492], [11.381, 3.121, 2.278], [7.196, 2.354, 8.189], [0.892, 5.761, 5.145], [2.908, 6.197, 2.014], [5.618, 11.272, 5.618]], "N": [[3.24, 4.737, 3.853], [7.198, 10.793, 9.022], [8.83, 5.103, 0.023], [1.011, 1.041, 2.144], [3.095, 3.427, 6.611], [3.694, 1.846, 4.443], [4.982, 9.434, 7.24], [9.513, 1.915, 1.166], [9.397, 1.16, 8.147], [7.074, 2.397, 10.671]], "O": [[6.367, 1.953, 4.533], [2.619, 8.932, 1.713], [0.48, 2.916, 11.5], [11.53, 0.089, 5.951], [5.309, 1.53, 7.084], [9.45, 2.394, 4.133], [1.744, 11.163, 10.487], [8.459, 8.287, 3.925], [3.345, 3.87, 0.753], [10.025, 9.873, 7.837], [3.229, 6.859, 11.093], [4.001, 1.43, 9.779], [10.48, 11.253, 10.787], [8.418, 8.381, 1.269], [10.78, 7.568, 5.368], [5.313, 7.921, 1.593], [7.427, 7.907, 7.595], [3.081, 4.026, 9.334], [0.074, 8.763, 1.293], [9.522, 7.826, 10.22], [4.507, 0.818, 1.243], [1.852, 6.621, 7.003], [6.479, 9.983, 3.667], [1.7, 7.444, 3.723], [10.819, 4.654, 6.091], [4.273, 9.705, 11.078], [4.438, 6.869, 5.667], [1.654, 9.301, 8.313], [0.468, 10.063, 3.674], [0.803, 5.462, 1.391], [8.424, 6.112, 5.604], [3.612, 10.275, 4.496], [9.677, 5.805, 8.337], [0.756, 2.146, 8.646], [0.886, 2.981, 4.55], [5.966, 4.683, 8.731], [2.526, 0.378, 7.4], [6.934, 3.548, 2.11], [5.971, 5.951, 11.428], [5.505, 4.25, 5.689], [0.452, 6.965, 10.362], [9.24, 10.702, 3.058], [8.005, 10.873, 6.118], [7.177, 10.765, 1.192], [8.44, 3.655, 6.75], [9.531, 5.808, 3.033], [6.129, 5.949, 3.733], [6.433, 8.272, 9.977]]}}, "run_times": ["melt and quench on the learned potential PET-MAD-S 1.6 (with VASP's single points, to correct its pressure), 6 runs (99 to 104 atoms): 7,066 to 13,820 s each on 4 vCPUs (AMD EPYC).", "r²SCAN+rVV10 relaxation in VASP, 6 runs (99 to 104 atoms): 548 to 3,803 s each on 16 vCPUs (AMD EPYC, Intel Xeon).", "r²SCAN response to a field in VASP, 4 runs (99 to 104 atoms): 3,234 to 5,434 s each on 16 vCPUs (AMD EPYC, Intel Xeon).", "r²SCAN+rVV10 force constants in VASP, 4 runs (99 to 104 atoms): 1,208 to 1,688 s each on 16 vCPUs (AMD EPYC, Intel Xeon).", "r²SCAN+rVV10 elastic constants in VASP, 6 runs (99 to 104 atoms): 2,039 to 4,513 s each on 16 vCPUs (AMD EPYC, Intel Xeon).", "HSE06 levels in VASP, 4 runs (99 to 104 atoms): 453 to 599 s each on 16 vCPUs (AMD EPYC, Intel Xeon).", "r²SCAN optical spectrum in VASP, 4 runs (99 to 104 atoms): 1,643 to 2,189 s each on 16 vCPUs (AMD EPYC).", "r²SCAN response to a field in VASP (again, by damped steps, as the Born charges had missed their sum rule) (104 atoms): 8,112 s on 16 vCPUs (AMD EPYC)."]}